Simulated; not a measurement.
{"series": "Capture at the levels of Si_i in 4H-SiC", "what_changes": "the charge", "about": "These values are gathered from the members' own records, and the series may have further members that aren't given here. A pair of members is compared in the methods that have both. The methods disagree on it if two put it in opposite orders, each by more than any stated margin, and it's otherwise too close to tell if one is within that margin. Signs are counted likewise. A percentage is null where the mean size is within the margin. Agreement between methods doesn't show that they're right.", "quantities": [{"quantity": "the level above the valence band, in eV", "methods_and_checks": ["DFT, in supercells of 120 to 224 sites, with the screened hybrid HSE06, r²SCAN with 1/ε∞ of exact exchange (DD-r²SCAN), the middle-range hybrid HISS and plain r²SCAN. Each has its own band edges and its own curves, along the line between the two charges' minima. A small v is a vacancy. HSE06's levels passed their lab check, missing 55 measured ones, mostly in Si, Ge and GaN, by 0.13 eV on average (10% of the gap), while HISS's and r²SCAN's failed it. HSE06's differences within a host missed by 0.14 eV, nearly their own mean size, its only three in oxides were about 0.4 eV too shallow, and no gate oxide or silicon nitride was checked."], "members": [{"member": "(+3/+2)", "note": "+3 is never the stable charge.", "HSE06": 0.87, "DD-r²SCAN": 1.05, "HISS": 1.2, "r²SCAN": 0.52}, {"member": "(+1/0)", "note": "+1 is never the stable charge. Its own record has further notes.", "HSE06": 1.83, "HISS": 2.16, "r²SCAN": 1.46}, {"member": "(-1/-2)", "note": "-1 is never the stable charge. Its own record has further notes.", "HSE06": 2.88, "DD-r²SCAN": 3.06, "HISS": 3.28, "r²SCAN": 2.48}]}, {"quantity": "the mean of the two charges' relaxation energies, in eV", "methods_and_checks": ["DFT, in supercells of 120 to 224 sites, with the screened hybrid HSE06, r²SCAN with 1/ε∞ of exact exchange (DD-r²SCAN), the middle-range hybrid HISS and plain r²SCAN. Each has its own band edges and its own curves, along the line between the two charges' minima. A small v is a vacancy. These missed their lab check: 20 in HSE06, mostly in GaN, were too large by 0.17 eV on average (53% of their mean), as an offset and not a factor, though changes within a host were good to 28%."], "members": [{"member": "(+3/+2)", "note": "+3 is never the stable charge.", "DD-r²SCAN": 0.38, "HISS": 0.4, "r²SCAN": 0.34}, {"member": "(+1/0)", "note": "+1 is never the stable charge. Its own record has further notes.", "HSE06": 0.41, "DD-r²SCAN": 0.43, "HISS": 0.46, "r²SCAN": 0.39}, {"member": "(-1/-2)", "note": "-1 is never the stable charge. Its own record has further notes.", "HSE06": 0.47, "DD-r²SCAN": 0.52, "HISS": 0.58, "r²SCAN": 0.44}]}, {"quantity": "the classical barrier to capturing an electron, in eV, where the level is in the gap and the curves give one under 2.5", "methods_and_checks": ["DFT, in supercells of 120 to 224 sites, with the screened hybrid HSE06, r²SCAN with 1/ε∞ of exact exchange (DD-r²SCAN), the middle-range hybrid HISS and plain r²SCAN. Each has its own band edges and its own curves, along the line between the two charges' minima. A small v is a vacancy. These missed their lab check: half of 16 in HSE06 were 0.12 to 2.3 eV where the measured activation energy is under 0.09, so a high one doesn't show that the real capture is slow."], "members": [{"member": "(+3/+2)", "note": "+3 is never the stable charge. HSE06's is over 2.5."}, {"member": "(+1/0)", "note": "+1 is never the stable charge. Its own record has further notes."}, {"member": "(-1/-2)", "note": "-1 is never the stable charge. Its own record has further notes.", "HSE06": 0.03, "DD-r²SCAN": 0.0, "HISS": 0.01, "r²SCAN": 0.06}]}, {"quantity": "the classical barrier to capturing a hole, in eV, where the level is in the gap and the curves give one under 2.5", "methods_and_checks": ["DFT, in supercells of 120 to 224 sites, with the screened hybrid HSE06, r²SCAN with 1/ε∞ of exact exchange (DD-r²SCAN), the middle-range hybrid HISS and plain r²SCAN. Each has its own band edges and its own curves, along the line between the two charges' minima. A small v is a vacancy. These missed their lab check: half of 16 in HSE06 were 0.12 to 2.3 eV where the measured activation energy is under 0.09, so a high one doesn't show that the real capture is slow."], "members": [{"member": "(+3/+2)", "note": "+3 is never the stable charge.", "r²SCAN": 0.02}, {"member": "(+1/0)", "note": "+1 is never the stable charge. Its own record has further notes. HSE06's, DD-r²SCAN's, HISS's and r²SCAN's rest on an extended curve."}, {"member": "(-1/-2)", "note": "-1 is never the stable charge. Its own record has further notes. HSE06's is over 2.5."}]}]}